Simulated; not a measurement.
{"material": "amorphous B₂Si₂O₇ on GaN", "family": "amorphous insulators on GaN and silicon carbide", "design": {"channel": "GaN", "host": "B", "guest": "Si", "share": 0.5, "nitrogen": 0}, "what": "one cell of amorphous B₂Si₂O₇", "formula": "B22O77Si22", "method": "Quenched from the melt with the learned potential PET-MAD, which also gave the vibrations, and relaxed with its cell in r²SCAN (our DFT code). The gap with vibrations is from one snapshot, so its difference from the gap at rest is noisy. A gap is at Γ. It passes over one filled level for every 20 anions, and up to as many empty ones that are spread over fewer than ten atoms. The optical permittivity is from r²SCAN in VASP.", "check_against_measurements": {"summary": "Barriers for holes were compared with 18 photoemission values from three groups, mostly of simple oxides on GaN. A change of insulator within one group's values was 0.63 eV off, against 1.03 eV for predicting no change, but among the metal oxides alone it was hardly better than predicting no change. Barriers for electrons failed the same check (1.6 eV off, no better than no change), and oxynitrides, the interface's own dipole and the other properties are unchecked.", "properties": {"barrier for holes": {"bar": "missed, with an error in a change of 0.63 eV, where 0.5 was allowed and predicting no change gives 1.03", "least_change_taken_as_resolved": "0.65 eV"}}, "failed": {"barrier for electrons": "an error in a change of 1.63 eV, against a bar of 0.50 and 1.60 for predicting no change"}}, "known_limit": "Against 12 measured cases on GaN and SiC, ten of this method's conduction edges were within about 0.8 eV, as often high as low. MgO's was about 3 eV too low, and that of an oxide of Al and Ti 1.5 eV too high. So a change in the barrier for electrons between insulators was no better than predicting none.", "caveats": ["By our own rule, a cell is partly crystallised if its cations' strongest Bragg peak is over half a perfect crystal's. Glassy ones have 0.15 to 0.4 of it, and some lie between.", "The hybrid's gaps of these glasses can miss those of real films by about 2 eV either way. Silica's is 9.9 eV against a measured 8.9 (Afanas'ev and Stesmans, 2000), and MgO's barriers on GaN are 2.3 eV for holes and 0.1 for electrons, against a measured 1.2 and 2.8 (Supardan and colleagues, 2019)."], "quench_ps": 13.8, "partly_crystallised": false, "density_g_cm3": 1.866, "optical_permittivity_zz": 1.995, "gap_ev": {"r2scan": 6.44, "hse06": 7.516, "dielectric_dependent_pbe0": 10.82, "dielectric_dependent_pbe0_with_vibrations": 10.506}, "cations": {"B": {"anions_around": 2.955, "median_bond_angstrom": 1.366}, "Si": {"anions_around": 4.0, "median_bond_angstrom": 1.619}}, "largest_force_left_ev_angstrom": 0.026, "structure_from_learned_potential": {"lattice_angstrom": [[12.108, 0.0, 0.0], [0.0, 12.108, 0.0], [0.0, 0.0, 12.108]], "sites_fractional": [["O", 0.4923, 0.5865, 0.211], ["O", 0.8681, 0.5268, 0.355], ["O", 0.1932, 0.1995, 0.4441], ["O", 0.4548, 0.0645, 0.9547], ["B", 0.8548, 0.2681, 0.4073], ["O", 0.1367, 0.3999, 0.9853], ["B", 0.1999, 0.1688, 0.7961], ["O", 0.8236, 0.4016, 0.7989], ["B", 0.5805, 0.6807, 0.7996], ["O", 0.2209, 0.8212, 0.9875], ["O", 0.6469, 0.5942, 0.4887], ["O", 0.874, 0.9232, 0.0823], ["Si", 0.524, 0.306, 0.7509], ["O", 0.7991, 0.7742, 0.9375], ["B", 0.3578, 0.1914, 0.7066], ["O", 0.14, 0.0729, 0.7936], ["B", 0.3253, 0.7717, 0.7401], ["B", 0.6084, 0.7996, 0.0987], ["B", 0.0457, 0.8345, 0.6294], ["B", 0.1355, 0.0028, 0.7041], ["Si", 0.7066, 0.7087, 0.5198], ["O", 0.2064, 0.1019, 0.2411], ["Si", 0.9448, 0.2734, 0.6064], ["Si", 0.2707, 0.1615, 0.3408], ["O", 0.0599, 0.521, 0.3103], ["B", 0.4537, 0.9091, 0.1712], ["Si", 0.8744, 0.0391, 0.1524], ["O", 0.0437, 0.8627, 0.5203], ["B", 0.9751, 0.5445, 0.3853], ["O", 0.1126, 0.1947, 0.0663], ["O", 0.488, 0.0108, 0.1377], ["Si", 0.74, 0.1204, 0.9734], ["O", 0.869, 0.4475, 0.1523], ["O", 0.0793, 0.9039, 0.7129], ["O", 0.488, 0.374, 0.2007], ["O", 0.1214, 0.3362, 0.2374], ["Si", 0.768, 0.2829, 0.77], ["B", 0.5124, 0.5147, 0.6966], ["O", 0.3128, 0.7008, 0.255], ["O", 0.6881, 0.7449, 0.6476], ["O", 0.1689, 0.6125, 0.9402], ["O", 0.6549, 0.807, 0.4453], ["Si", 0.7788, 0.8943, 0.9925], ["Si", 0.9316, 0.4624, 0.7471], ["O", 0.7906, 0.027, 0.2564], ["O", 0.5743, 0.7963, 0.79], ["O", 0.498, 0.4353, 0.7752], ["O", 0.354, 0.8951, 0.2225], ["O", 0.2482, 0.2123, 0.6998], ["O", 0.5897, 0.9137, 0.6261], ["O", 0.8883, 0.5587, 0.6659], ["B", 0.3914, 0.977, 0.4474], ["Si", 0.2672, 0.6996, 0.9559], ["O", 0.846, 0.2212, 0.6807], ["O", 0.0625, 0.0332, 0.4262], ["O", 0.5101, 0.2332, 0.8642], ["O", 0.5231, 0.4724, 0.3966], ["O", 0.8932, 0.9388, 0.4258], ["O", 0.6607, 0.8897, 0.0572], ["O", 0.3439, 0.0649, 0.3984], ["Si", 0.8092, 0.0362, 0.388], ["Si", 0.3537, 0.3549, 0.1935], ["O", 0.3311, 0.8858, 0.7176], ["O", 0.6998, 0.0199, 0.4614], ["Si", 0.8052, 0.4434, 0.2688], ["O", 0.0094, 0.587, 0.4823], ["B", 0.8879, 0.5215, 0.0698], ["O", 0.8032, 0.5627, 0.0076], ["O", 0.5128, 0.8134, 0.1551], ["O", 0.5193, 0.623, 0.7251], ["O", 0.1814, 0.8233, 0.1783], ["O", 0.6232, 0.1173, 0.0381], ["O", 0.0116, 0.509, 0.8404], ["O", 0.6505, 0.6968, 0.08], ["O", 0.8118, 0.3185, 0.3164], ["O", 0.2208, 0.2281, 0.8892], ["B", 0.0924, 0.4272, 0.2699], ["Si", 0.7269, 0.6651, 0.9738], ["B", 0.5613, 0.5196, 0.4912], ["Si", 0.6118, 0.9254, 0.4919], ["O", 0.9005, 0.3289, 0.4912], ["O", 0.3086, 0.301, 0.0784], ["O", 0.3876, 0.1077, 0.7793], ["B", 0.3304, 0.8469, 0.6076], ["Si", 0.5476, 0.4768, 0.2642], ["O", 0.334, 0.2696, 0.2954], ["B", 0.1818, 0.8777, 0.0773], ["O", 0.7531, 0.216, 0.8834], ["O", 0.7642, 0.0009, 0.9122], ["B", 0.5247, 0.0629, 0.0438], ["O", 0.8548, 0.1571, 0.4192], ["O", 0.6796, 0.4788, 0.2484], ["O", 0.3362, 0.8989, 0.51], ["B", 0.453, 0.1346, 0.867], ["Si", 0.1175, 0.0877, 0.1444], ["O", 0.6451, 0.6285, 0.8748], ["B", 0.0008, 0.9447, 0.4566], ["O", 0.9962, 0.066, 0.1961], ["O", 0.35, 0.6478, 0.049], ["Si", 0.0803, 0.5158, 0.9537], ["O", 0.0311, 0.1772, 0.5866], ["O", 0.3204, 0.7328, 0.6302], ["O", 0.9944, 0.5506, 0.0499], ["O", 0.5013, 0.9622, 0.4302], ["Si", 0.9375, 0.6469, 0.579], ["O", 0.1493, 0.9833, 0.0656], ["O", 0.6501, 0.297, 0.7099], ["O", 0.181, 0.0322, 0.6045], ["B", 0.6167, 0.8231, 0.6884], ["O", 0.8324, 0.1356, 0.0692], ["Si", 0.3641, 0.6043, 0.1771], ["B", 0.284, 0.8048, 0.2219], ["O", 0.3263, 0.7154, 0.836], ["O", 0.0008, 0.3727, 0.6755], ["O", 0.305, 0.4834, 0.1988], ["Si", 0.1944, 0.2818, 0.0085], ["O", 0.4375, 0.2564, 0.6604], ["O", 0.0103, 0.7304, 0.6548], ["O", 0.5166, 0.4836, 0.5881], ["O", 0.8382, 0.7024, 0.5092], ["Si", 0.1226, 0.113, 0.5156]]}, "structure_after_r2scan": {"lattice_angstrom": [[12.806, -0.358, -0.431], [-0.358, 12.179, 0.287], [-0.431, 0.287, 11.943]], "sites_fractional": [["O", 0.4941, 0.5813, 0.1936], ["O", 0.8467, 0.5307, 0.3435], ["O", 0.1962, 0.1916, 0.4437], ["O", 0.49, 0.0638, 0.9888], ["B", 0.8375, 0.2756, 0.4136], ["O", 0.1134, 0.3902, 0.9757], ["B", 0.2025, 0.168, 0.7997], ["O", 0.8225, 0.4009, 0.7817], ["B", 0.5862, 0.6696, 0.789], ["O", 0.209, 0.8177, 0.9931], ["O", 0.6459, 0.5971, 0.4725], ["O", 0.8572, 0.9162, 0.1002], ["Si", 0.5505, 0.2866, 0.7519], ["O", 0.8, 0.778, 0.9364], ["B", 0.3678, 0.1868, 0.736], ["O", 0.1425, 0.0702, 0.7989], ["B", 0.2934, 0.7838, 0.7413], ["B", 0.6189, 0.7871, 0.0866], ["B", 0.0371, 0.8402, 0.6289], ["B", 0.1282, 0.0039, 0.7091], ["Si", 0.6999, 0.7142, 0.5064], ["O", 0.208, 0.0913, 0.2506], ["Si", 0.9517, 0.2887, 0.6055], ["Si", 0.2706, 0.1627, 0.3463], ["O", 0.0281, 0.5031, 0.3228], ["B", 0.4965, 0.8965, 0.1742], ["Si", 0.8881, 0.0333, 0.1592], ["O", 0.0268, 0.8832, 0.5214], ["B", 0.9496, 0.5439, 0.3811], ["O", 0.1138, 0.1837, 0.0681], ["O", 0.554, 0.9944, 0.1634], ["Si", 0.7683, 0.1181, 0.9732], ["O", 0.8475, 0.4389, 0.1505], ["O", 0.0794, 0.8999, 0.7182], ["O", 0.4716, 0.3702, 0.1935], ["O", 0.0966, 0.3387, 0.2386], ["Si", 0.7799, 0.2758, 0.7583], ["B", 0.5349, 0.4992, 0.6896], ["O", 0.3456, 0.7011, 0.2558], ["O", 0.6856, 0.7407, 0.6361], ["O", 0.1538, 0.607, 0.9633], ["O", 0.6409, 0.81, 0.4315], ["Si", 0.7778, 0.8924, 0.9909], ["Si", 0.9241, 0.4725, 0.7397], ["O", 0.8135, 0.0427, 0.2614], ["O", 0.5796, 0.7836, 0.7733], ["O", 0.5391, 0.4165, 0.7704], ["O", 0.3976, 0.892, 0.2102], ["O", 0.265, 0.2016, 0.7114], ["O", 0.6033, 0.9117, 0.6136], ["O", 0.8766, 0.5643, 0.6522], ["B", 0.3908, 0.9893, 0.4502], ["Si", 0.2477, 0.6999, 0.9605], ["O", 0.86, 0.2251, 0.6769], ["O", 0.0239, 0.0633, 0.4368], ["O", 0.5505, 0.2186, 0.8732], ["O", 0.5297, 0.4637, 0.3856], ["O", 0.8669, 0.9564, 0.4595], ["O", 0.6579, 0.8781, 0.0292], ["O", 0.3627, 0.0865, 0.4008], ["Si", 0.7953, 0.0476, 0.3925], ["Si", 0.3431, 0.3609, 0.1903], ["O", 0.3391, 0.891, 0.7245], ["O", 0.6771, 0.0223, 0.4267], ["Si", 0.784, 0.4418, 0.2611], ["O", 0.984, 0.6023, 0.4708], ["B", 0.8816, 0.5113, 0.0688], ["O", 0.8121, 0.5701, 0.0028], ["O", 0.536, 0.7983, 0.1494], ["O", 0.525, 0.6057, 0.7169], ["O", 0.2223, 0.8305, 0.1902], ["O", 0.6675, 0.1085, 0.0481], ["O", 0.9961, 0.523, 0.8409], ["O", 0.6634, 0.6886, 0.0765], ["O", 0.7851, 0.3203, 0.3218], ["O", 0.2039, 0.2376, 0.8841], ["B", 0.0611, 0.4186, 0.277], ["Si", 0.7327, 0.6643, 0.9711], ["B", 0.5699, 0.514, 0.4796], ["Si", 0.6017, 0.9244, 0.4757], ["O", 0.9004, 0.3393, 0.4855], ["O", 0.2891, 0.313, 0.0746], ["O", 0.3897, 0.1194, 0.83], ["B", 0.3114, 0.867, 0.6117], ["Si", 0.5423, 0.4707, 0.2507], ["O", 0.317, 0.2784, 0.2954], ["B", 0.1935, 0.8757, 0.0855], ["O", 0.7763, 0.2149, 0.8798], ["O", 0.7778, 0.0025, 0.91], ["B", 0.5733, 0.0545, 0.0663], ["O", 0.8297, 0.1667, 0.4392], ["O", 0.665, 0.4705, 0.2293], ["O", 0.3254, 0.926, 0.5167], ["B", 0.4789, 0.134, 0.8977], ["Si", 0.1215, 0.074, 0.1481], ["O", 0.6522, 0.6239, 0.8694], ["B", 0.9733, 0.9674, 0.4718], ["O", 0.01, 0.04, 0.1994], ["O", 0.3425, 0.6554, 0.0453], ["Si", 0.0648, 0.509, 0.9586], ["O", 0.0469, 0.2139, 0.5866], ["O", 0.2619, 0.7618, 0.6286], ["O", 0.9863, 0.5218, 0.0568], ["O", 0.4849, 0.9495, 0.4308], ["Si", 0.9216, 0.6578, 0.5655], ["O", 0.1501, 0.9743, 0.0719], ["O", 0.6617, 0.271, 0.6991], ["O", 0.1592, 0.0414, 0.6067], ["B", 0.6223, 0.8162, 0.6747], ["O", 0.8667, 0.1313, 0.0651], ["Si", 0.3715, 0.6062, 0.1728], ["B", 0.3234, 0.8062, 0.2203], ["O", 0.2859, 0.7184, 0.8339], ["O", 0.9959, 0.3933, 0.6756], ["O", 0.3079, 0.4881, 0.1989], ["Si", 0.1788, 0.2816, 0.0039], ["O", 0.4473, 0.2384, 0.6785], ["O", 0.9992, 0.7347, 0.6462], ["O", 0.5361, 0.4729, 0.5798], ["O", 0.8246, 0.7162, 0.4972], ["Si", 0.1098, 0.1307, 0.5176]]}, "run_times": ["r²SCAN and HSE06 on the channel's crystal in our DFT code (4 atoms): 11 s on 16 vCPUs (Intel Xeon).", "melt, quench and vibrations of the glass with PET-MAD, 6 runs (121 atoms): 1,122 to 1,188 s each on 4 vCPUs (Intel Xeon).", "r²SCAN relaxation of the glass in our DFT code, 6 runs (121 atoms): 136 to 361 s each on 16 vCPUs (AMD EPYC, Intel Xeon).", "levels of the glass in our DFT code, once with HSE06 and twice with dielectric-dependent PBE0, 6 runs (121 atoms): 180 to 384 s each on 16 vCPUs (AMD EPYC, Intel Xeon).", "melt and quench of the insulator on the channel with PET-MAD, 10 runs (309 atoms): 1,429 to 2,361 s each on 16 vCPUs (AMD EPYC).", "r²SCAN relaxation of the stack in our DFT code, 10 runs (399 atoms): 293 to 725 s each on 16 vCPUs (AMD EPYC, Intel Xeon)."]}